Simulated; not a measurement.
{"series": "Crystals in P6_3/mmc with 4 Ni, 4 P and 2+2 X in the primitive cell: Hall coefficients", "what_changes": "the element X, and at times its site or the structure's type", "about": "These values are gathered from the members' own records, and the series may have further members that aren't given here. A pair of members is compared in the methods that have both. The methods disagree on it if two put it in opposite orders, each by more than any stated margin, and it's otherwise too close to tell if one is within that margin. Signs are counted likewise. A percentage is null where the mean size is within the margin. Agreement between methods doesn't show that they're right.", "quantities": [{"quantity": "the mean weak-field Hall coefficient at 295 K, for equal mean free paths, in 1e-10 m³/C", "methods_and_checks": ["Plane-wave PAW DFT, on perfect crystals at zero pressure, some of which may really be disordered, or stable only at another pressure or temperature. The main method is r²SCAN. Every method takes the main one's 0 K lattice. The transport is semiclassical, and the scattering isn't calculated: all states are assumed to have equal paths. The mean is a third of the Hall tensor's trace, and is negative for electrons. Our Hall coefficients missed their lab check, which was fixed beforehand for equal paths. In 15 nonmagnetic compounds at room temperature, two of them silicides and none an aluminide, the main method's differed from the measured ones by a median 59%, with one sign wrong, and 5 of 14 elements' signs were wrong too. For equal times the compounds' differed by 57%, with no sign wrong. With the phonons' own scattering they differed by 39%, with no sign wrong, in the 14 that gave a value. Most of the measurements are of films or were read off figures, and three doubtful ones were left out. Other studies of three of our worst misses, which we looked for only afterwards, differ from those used by up to tenfold and lie nearer to ours, so these figures may overstate our errors up to twofold."], "members": [{"member": "YNiP (P6_3/mmc)", "note": "In r²SCAN its bands' parts of the mean Hall coefficient for equal paths nearly cancel, so unequal scattering could change even its sign.", "r²SCAN": 0.263, "PBEsol": 0.184, "LAK": 0.411, "HSE06": 0.187, "r²SCAN with spin–orbit coupling": 0.232}, {"member": "LaNiP (P6_3/mmc)", "note": "In r²SCAN its bands' parts of the mean Hall coefficient for equal paths nearly cancel, so unequal scattering could change even its sign. In r²SCAN its ρλ differs 3.5-fold between directions, so a polycrystal's Hall coefficient can lie far from this mean.", "r²SCAN": 0.418, "PBEsol": 0.966, "LAK": -0.506, "HSE06": -4.08, "r²SCAN with spin–orbit coupling": 1.08}, {"member": "LuNiP (P6_3/mmc)", "r²SCAN": 1.31, "PBEsol": 1.27, "LAK": 1.35, "HSE06": 1.16, "r²SCAN with spin–orbit coupling": 1.34}], "agreement": {"margin": 0.05, "all methods": {"on_each_member's_sign": {"agree": 2, "disagree": 1}, "on_each_pair's_order": {"agree": 2, "disagree": 1}}, "PBEsol against r²SCAN": {"on_each_member's_sign": {"agree": 3, "disagree": 0}, "on_each_pair's_order": {"agree": 3, "disagree": 0}, "mean_difference": 0.143, "mean_absolute_difference_as_percent_of_the_mean_size": 33.5, "mean_absolute_difference_in_changes_between_members_as_percent_of_their_mean_size": 59.9}, "LAK against r²SCAN": {"on_each_member's_sign": {"agree": 2, "disagree": 1}, "on_each_pair's_order": {"agree": 2, "disagree": 1}, "mean_difference": -0.245, "mean_absolute_difference_as_percent_of_the_mean_size": 55.9, "mean_absolute_difference_in_changes_between_members_as_percent_of_their_mean_size": 102.4}, "HSE06 against r²SCAN": {"on_each_member's_sign": {"agree": 2, "disagree": 1}, "on_each_pair's_order": {"agree": 2, "disagree": 1}, "mean_difference": -1.57, "mean_absolute_difference_as_percent_of_the_mean_size": 237.3, "mean_absolute_difference_in_changes_between_members_as_percent_of_their_mean_size": 422.3}, "r²SCAN with spin–orbit coupling against r²SCAN": {"on_each_member's_sign": {"agree": 3, "disagree": 0}, "on_each_pair's_order": {"agree": 3, "disagree": 0}, "mean_difference": 0.22, "mean_absolute_difference_as_percent_of_the_mean_size": 36.3, "mean_absolute_difference_in_changes_between_members_as_percent_of_their_mean_size": 66.2}}}, {"quantity": "the mean weak-field Hall coefficient at 295 K, for equal relaxation times, in 1e-10 m³/C", "methods_and_checks": ["Plane-wave PAW DFT, on perfect crystals at zero pressure, some of which may really be disordered, or stable only at another pressure or temperature. The main method is r²SCAN. Every method takes the main one's 0 K lattice. The transport is semiclassical, and the scattering isn't calculated: all states are assumed to have equal times. The mean is a third of the Hall tensor's trace, and is negative for electrons. Our Hall coefficients missed their lab check, which was fixed beforehand for equal paths. In 15 nonmagnetic compounds at room temperature, two of them silicides and none an aluminide, the main method's differed from the measured ones by a median 59%, with one sign wrong, and 5 of 14 elements' signs were wrong too. For equal times the compounds' differed by 57%, with no sign wrong. With the phonons' own scattering they differed by 39%, with no sign wrong, in the 14 that gave a value. Most of the measurements are of films or were read off figures, and three doubtful ones were left out. Other studies of three of our worst misses, which we looked for only afterwards, differ from those used by up to tenfold and lie nearer to ours, so these figures may overstate our errors up to twofold."], "members": [{"member": "YNiP (P6_3/mmc)", "note": "In r²SCAN its bands' parts of the mean Hall coefficient for equal paths nearly cancel, so unequal scattering could change even its sign.", "r²SCAN": 1.9, "PBEsol": 2.08, "LAK": 1.79, "HSE06": 2.82, "r²SCAN with spin–orbit coupling": 1.48}, {"member": "LaNiP (P6_3/mmc)", "note": "In r²SCAN its bands' parts of the mean Hall coefficient for equal paths nearly cancel, so unequal scattering could change even its sign. In r²SCAN its ρλ differs 3.5-fold between directions, so a polycrystal's Hall coefficient can lie far from this mean.", "r²SCAN": 8.3, "PBEsol": 8.53, "LAK": 7.31, "HSE06": 15.5, "r²SCAN with spin–orbit coupling": 9.33}, {"member": "LuNiP (P6_3/mmc)", "r²SCAN": 2.1, "PBEsol": 2.21, "LAK": 2.0, "HSE06": 2.91, "r²SCAN with spin–orbit coupling": 1.73}], "agreement": {"margin": 0.05, "all methods": {"on_each_member's_sign": {"agree": 3, "disagree": 0}, "on_each_pair's_order": {"agree": 3, "disagree": 0}}, "PBEsol against r²SCAN": {"on_each_member's_sign": {"agree": 3, "disagree": 0}, "on_each_pair's_order": {"agree": 3, "disagree": 0}, "mean_difference": 0.173, "mean_absolute_difference_as_percent_of_the_mean_size": 4.2, "mean_absolute_difference_in_changes_between_members_as_percent_of_their_mean_size": 1.9}, "LAK against r²SCAN": {"on_each_member's_sign": {"agree": 3, "disagree": 0}, "on_each_pair's_order": {"agree": 3, "disagree": 0}, "mean_difference": -0.4, "mean_absolute_difference_as_percent_of_the_mean_size": 9.8, "mean_absolute_difference_in_changes_between_members_as_percent_of_their_mean_size": 13.9}, "HSE06 against r²SCAN": {"on_each_member's_sign": {"agree": 3, "disagree": 0}, "on_each_pair's_order": {"agree": 3, "disagree": 0}, "mean_difference": 2.98, "mean_absolute_difference_as_percent_of_the_mean_size": 72.6, "mean_absolute_difference_in_changes_between_members_as_percent_of_their_mean_size": 99.8}, "r²SCAN with spin–orbit coupling against r²SCAN": {"on_each_member's_sign": {"agree": 3, "disagree": 0}, "on_each_pair's_order": {"agree": 3, "disagree": 0}, "mean_difference": 0.08, "mean_absolute_difference_as_percent_of_the_mean_size": 14.8, "mean_absolute_difference_in_changes_between_members_as_percent_of_their_mean_size": 22.7}}}, {"quantity": "the transverse magnetoresistance at 295 K, in 10 T and for a path of 10 nm, in %", "methods_and_checks": ["Plane-wave PAW DFT, on perfect crystals at zero pressure, some of which may really be disordered, or stable only at another pressure or temperature. The main method is r²SCAN. Every method takes the main one's 0 K lattice. The transport is semiclassical, and the scattering isn't calculated: all states are assumed to have equal paths. It's a mean over three axes at right angles, and has no lab check."], "members": [{"member": "YNiP (P6_3/mmc)", "r²SCAN": 0.34, "PBEsol": 0.4, "LAK": 0.33, "HSE06": 0.69, "r²SCAN with spin–orbit coupling": 1.5}, {"member": "LaNiP (P6_3/mmc)", "r²SCAN": 1.4, "PBEsol": 1.6, "LAK": 1.3, "HSE06": 1.6, "r²SCAN with spin–orbit coupling": 2.9}, {"member": "LuNiP (P6_3/mmc)", "r²SCAN": 0.41, "PBEsol": 0.46, "LAK": 0.39, "HSE06": 0.61, "r²SCAN with spin–orbit coupling": 1.4}], "agreement": {"margin": 0.01, "all methods": {"on_each_member's_sign": {"agree": 3, "disagree": 0}, "on_each_pair's_order": {"agree": 2, "disagree": 1}}, "PBEsol against r²SCAN": {"on_each_member's_sign": {"agree": 3, "disagree": 0}, "on_each_pair's_order": {"agree": 3, "disagree": 0}, "mean_difference": 0.103, "mean_absolute_difference_as_percent_of_the_mean_size": 14.4, "mean_absolute_difference_in_changes_between_members_as_percent_of_their_mean_size": 14.2}, "LAK against r²SCAN": {"on_each_member's_sign": {"agree": 3, "disagree": 0}, "on_each_pair's_order": {"agree": 3, "disagree": 0}, "mean_difference": -0.0433, "mean_absolute_difference_as_percent_of_the_mean_size": 6.0, "mean_absolute_difference_in_changes_between_members_as_percent_of_their_mean_size": 8.5}, "HSE06 against r²SCAN": {"on_each_member's_sign": {"agree": 3, "disagree": 0}, "on_each_pair's_order": {"agree": 2, "disagree": 1}, "mean_difference": 0.25, "mean_absolute_difference_as_percent_of_the_mean_size": 34.9, "mean_absolute_difference_in_changes_between_members_as_percent_of_their_mean_size": 14.2}, "r²SCAN with spin–orbit coupling against r²SCAN": {"on_each_member's_sign": {"agree": 3, "disagree": 0}, "on_each_pair's_order": {"agree": 2, "disagree": 1}, "mean_difference": 1.22, "mean_absolute_difference_as_percent_of_the_mean_size": 169.8, "mean_absolute_difference_in_changes_between_members_as_percent_of_their_mean_size": 48.1}}}]}